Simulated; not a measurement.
{"formula": "C6H8N2NiO4S", "space_group": "Cmcm", "property": "relaxed structure and formation energy", "method": {"name": "r²SCAN+rVV10", "program": "dft", "known_error": "On molecular and organic crystals with hydrogen in our tests, none with a Hubbard U, it put 14 formation energies 0.1 eV per atom below their measured enthalpies, and made volumes 5% too small, on average. Its competing phases and elements may have used any of our builds. Put on one zero, their energies agreed within 0.13 meV per atom in nine of ten, but about one magnetic run in fifty ended in another state."}, "notes": ["The hull is built from a list of measured and predicted phases of these elements, in the same method. Most of those were relaxed by a learned potential and then loosely by DFT, which in a few left the potential's cell as it was.", "In our tests the cohesive energies of 22 transition metals missed by 0.4 eV per atom on average, and a compound carries its elements' errors in proportion.", "The formation energy leaves out zero-point energy, which matters with so much hydrogen, and in our tests those of compounds rich in N–H bonds lay 0.06 to 0.19 eV per atom below their measured enthalpies.", "An organic compound can lie far above the hull and still keep, since its bonds change only over high barriers.", "The groups are judged by their atoms' distances, and leave out bonds to metals.", "A label such as H1 counts that element's sites, in the structure's order.", "The formation energy is relative to N₂ molecules, H₂ molecules, ferromagnetic fcc Ni, graphite, O₂ molecules and orthorhombic S₈.", "Our list of phases has no other structure of this formula, so none was compared.", "Its gap is called direct or indirect in the zone of the magnetic cell, which is twice as large as the crystal's primitive cell and folds its bands.", "Without a U, the gap in r²SCAN+rVV10 of a compound with moments on an open d shell can be several times too narrow.", "r²SCAN+rVV10 can choose the wrong magnetic order, or give one to a crystal that really has none."], "values": {"formation_energy_eV_per_atom": -0.507, "energy_above_hull_meV_per_atom": 160, "cohesive_energy_eV_per_atom": 4.78, "band_gap_eV": 2.42, "gap_is_direct": false, "least_direct_gap_eV": 2.44, "density_g_per_cm3": 2.34, "volume_Å3_per_atom": 8.47, "magnetic_order": "antiferromagnetic", "kind_of_order_is_decided_in_this_method": true, "net_moment_μB_per_formula_unit": 0.0, "covalent_groups_of_non_metals_per_formula_unit": {"C6H8N2": 1, "SO4": 1}, "dimensions_of_bonding": 3, "is_polar": false, "nearest_neighbours_Å": {"N–H": 1.02, "H–C": 1.08, "C–C": 1.39, "O–S": 1.48, "Ni–O": 2.04}, "neighbours": {"N": "2 H at 1.02 Å (108° apart), 1 C at 1.43 Å and 1 Ni at 2.06 Å (C–N–Ni 113°)", "H1": "1 N at 1.02 Å, facing 1 O at 2.25 Å (N–H···O 128°)", "H2": "1 C at 1.08 Å", "Ni": "4 O (2 at 2.04 and 2 at 2.20 Å) and 2 N at 2.06 Å [NiO₄N₂ octahedron, angles 65 to 103°]", "C1": "2 C at 1.39 Å and 1 N at 1.43 Å", "C2": "1 H at 1.08 Å and 2 C at 1.39 Å (C–C–C 120°)", "O1 and O2": "1 S at 1.48 to 1.49 Å and 1 Ni at 2.04 to 2.20 Å (S–O–Ni 95 to 140°)", "S": "4 O (2 at 1.48 and 2 at 1.49 Å)"}, "lowest_mixture_of_other_formulas": [{"formula": "NH4HCO3", "space_group": "Pccn", "share_of_atoms": 0.455, "formation_energy_eV_per_atom": -0.965, "structure_is_from": "the Materials Project"}, {"formula": "NH4CH2O2N", "space_group": "Ibam", "share_of_atoms": 0.25, "formation_energy_eV_per_atom": -0.731, "structure_is_from": "the Materials Project"}, {"formula": "C", "share_of_atoms": 0.204}, {"formula": "NiS", "space_group": "P6_3/mmc", "share_of_atoms": 0.091, "formation_energy_eV_per_atom": -0.506}], "energy_above_that_mixture_meV_per_atom": 160}, "measured": ["Measured at 293 K: a = 6.476 Å, b = 7.222 Å and c = 16.615 Å (Guillén et al., New Journal of Chemistry, 2022; COD 1567142). The relaxed volume is 4.0% smaller. In the measured cell, the relaxed fractional coordinates put every atom but H within 0.16 Å of its measured place, and every H within 0.26 Å. A measured place of H is often rough, above all where it was found with X-rays, which hardly see H and put it too near the atom that it is bonded to. One S atom's 4 nearest O in the measured crystal lie at a mean of 1.45 Å, and in the relaxed one the same atoms lie at a mean of 1.48 Å. Either the calculation or the measurement may be at fault, since published coordinates are often much less sure than the cell.", "Measured: volume 8.83 Å³/atom (293 K, diffraction)."], "structure": {"cell": {"a": 6.426, "b": 7.149, "c": 16.232}, "sites": [["N", "8f", 0, 0.1974, 0.1502], ["H", "16h", 0.1283, 0.2799, 0.1565], ["H", "16h", 0.1678, 0.4084, 0.5654], ["Ni", "4c", 0, 1.0182, 0.25], ["C", "8f", 0, 0.1006, 0.0734], ["C", "16h", 0.1873, 0.0498, 0.0366], ["O", "8f", 0, 0.2414, 0.6771], ["O", "8g", 0.1829, 0.5064, 0.25], ["S", "4c", 0, 0.633, 0.25]], "relaxed_in": "r²SCAN+rVV10", "before_relaxation": {"source": "a measured one from the Crystallography Open Database", "space_group": "Cmcm", "cell": {"a": 6.476, "b": 7.222, "c": 16.615}, "sites": [["N", "8f", 0, 0.177, 0.153], ["H", "16h", 0.1059, 0.2512, 0.1563], ["H", "16h", 0.1855, 0.4226, 0.5623], ["Ni", "4c", 0, 0.9993, 0.25], ["C", "8f", 0, 0.086, 0.0749], ["C", "16h", 0.1861, 0.0446, 0.0371], ["O", "8f", 0, 0.2629, 0.6789], ["O", "8g", 0.1822, 0.5051, 0.25], ["S", "4c", 0, 0.6211, 0.25]]}}, "notes_on_the_results": {"notes": ["DFT reaches this structure both by itself and after a learned potential has taken the relaxation's first steps. No distortion of lower symmetry was looked for, except any that an order of spins or orbitals brings, so the crystal may be unstable against one.", "Through its 2 N and 4 O, Ni shares an edge with 1 S, and corners with 2 S. Through its 4 O, S shares an edge with 1 Ni, and corners with 2 Ni. That count leaves out C.", "The relaxed crystal is itself among the listed phases, and the Materials Project or the COD lists a sample in its space group."]}, "run_times": {"relaxation_and_ground_state": ["The learned potential PET-OMat, first guess at the structure, which DFT may not use (44 atoms): 13 s on 4 vCPUs (Intel Xeon).", "r²SCAN+rVV10 single point, 16 runs (spin-polarised): from 7 s (44 atoms, 32 k-points, light settings) to 41 s (88 atoms, 64 k-points) on 16 vCPUs (AMD EPYC), summing to 3.7 min.", "r²SCAN+rVV10 single point (44 atoms, 16 k-points, light settings): 12 s on 4 vCPUs (AMD EPYC).", "r²SCAN+rVV10 relaxation, 3 runs (spin-polarised): from 21 s (44 atoms, 16 k-points, 7 steps) to 48 s (88 atoms, 20 k-points, 5 steps) on 16 vCPUs (AMD EPYC), summing to 93 s.", "r²SCAN+rVV10 single point with band energies, 3 runs (88 atoms, 64 k-points, spin-polarised): from 54 s (bands at 10 k-points) to 1.9 min (bands at 58 k-points) on 16 vCPUs (AMD EPYC), summing to 4.1 min.", "Together these used 2.5 vCPU-hours."]}}